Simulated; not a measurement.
{"formula": "SbSAt", "space_group": "Pnma", "property": "relaxed structure and formation energy", "method": {"name": "r²SCAN+rVV10", "program": "our DFT code", "known_error": "On crystals of molecules or chains in our tests, it missed measured formation enthalpies by 0.07 eV per atom and volumes by 3% on average."}, "notes": ["A learned potential took the relaxation's first steps, and DFT finished it. No distortion of lower symmetry was looked for, except any that an order of spins or orbitals brings, so the crystal may be unstable against one.", "The values with spin–orbit coupling rest on a further run, with no atom moved. All the others leave it out. In our tests on six compounds, our DFT code and VASP differed by 0.01 eV per atom on average in the coupling's effect on the formation energy.", "The hull is built from a list of measured and predicted phases of these elements, in the same method. Most of those were relaxed by a learned potential and then loosely by DFT, which in a few left the potential's cell as it was.", "Nearly all the compounds of At from which the hull is built are copies of like elements' compounds, so a missing competing phase is likelier than usual.", "Spin–orbit coupling, left out unless a result names it, is strong in At. In our r²SCAN tests it raised four astatides' formation energies by 0.2 eV per At atom, lowered KAtF₄'s by as much, and narrowed the astatides' gaps by up to 0.9 eV.", "Astatine has no stable isotope, so this crystal is radioactive.", "The gap in r²SCAN+rVV10 is typically 20 to 30% too narrow, by our tests.", "With spin–orbit coupling a gap in r²SCAN+rVV10 is usually too narrow, so it needn't be nearer the real one than the gap without."], "values": {"formation_energy_eV_per_atom": -0.303, "energy_above_hull_meV_per_atom": 0, "band_gap_eV": 1.4, "gap_is_direct": false, "least_direct_gap_eV": 1.51, "density_g_per_cm3": 6.42, "volume_Å3_per_atom": 31.34, "magnetic_order": "none", "formation_energy_with_spin_orbit_eV_per_atom": -0.265, "band_gap_with_spin_orbit_eV": 0.89, "least_direct_gap_with_spin_orbit_eV": 0.89, "dimensions_of_bonding": 1, "is_polar": false, "nearest_neighbours_Å": {"Sb–S": 2.47, "Sb–At": 3.18}, "neighbours": {"Sb": "3 S (1 at 2.47 and 2 at 2.71 Å) and 2 At at 3.18 Å", "S": "3 Sb (1 at 2.47 and 2 at 2.71 Å)", "At": "2 Sb at 3.18 Å (81° apart)"}, "shortest_distances_of_other_pairs_Å": {"Sb–Sb": 3.84}, "lowest_mixture_of_other_formulas": [{"formula": "Sb2S3", "space_group": "Pnma", "share_of_atoms": 0.556, "formation_energy_eV_per_atom": -0.319, "structure_is_from": "the Materials Project"}, {"formula": "SbAt3", "space_group": "R-3", "share_of_atoms": 0.444, "formation_energy_eV_per_atom": -0.224, "structure_is_by_analogy": true}], "energy_above_that_mixture_meV_per_atom": -26}, "structure": {"cell": {"a": 8.759, "b": 4.141, "c": 10.37}, "sites": [["Sb", "4c", 0.1155, 0.25, 0.1218], ["S", "4c", 0.3482, 0.25, 0.4556], ["At", "4c", 0.0081, 0.25, 0.6699]], "relaxed_in": "r²SCAN+rVV10", "before_relaxation": {"source": "a guess, made by putting other elements into another crystal's structure, with its cell estimated from like compounds, by learned potentials and a fit to DFT's volumes", "space_group": "Pnma", "cell": {"a": 8.894, "b": 4.129, "c": 10.701}, "sites": [["Sb", "4c", 0.1108, 0.25, 0.1188], ["S", "4c", 0.3493, 0.25, 0.4575], ["At", "4c", 0.0051, 0.25, 0.6756]]}}, "notes_on_the_results": {"notes": ["Through its 3 S, Sb shares edges with 2 Sb, and corners with 2 Sb (Sb–S–Sb 99°). That count leaves out At.", "The strongest bonds, judged by their lengths, form chains, and the shortest contact between those is S–At at 3.72 Å.", "The formation energy is relative to rhombohedral Sb, orthorhombic S₈ and solid At₂ (a calculated form, as the solid has never been made).", "Another structure of this formula, one built by analogy in space group C2/m, lies 11 meV per atom above the crystal.", "The relaxed crystal is itself among the listed phases, one built by analogy with a form of SbSI.", "No moments survive from a start with parallel spins.", "The band gap is indirect, from a point near k = (0.43, 0.16, 0.02) to the zone-boundary point k = (0.5, 0, 0.5). The least direct gap lies at the zone-boundary point k = (0.5, 0, 0.5). Here k is in the reciprocal axes of the conventional cell."]}, "run_times": {"relaxation_and_ground_state": ["The learned potential PET-MAD, first guess at the structure, which DFT may not use (12 atoms): 9 s on 4 vCPUs (AMD EPYC).", "Our DFT code, r²SCAN+rVV10 single point, 2 runs (12 atoms): 16 s (16 k-points) and 61 s (36 k-points, spin-polarised) on 4 vCPUs (Intel Xeon).", "Our DFT code, r²SCAN+rVV10 relaxation, 2 runs (12 atoms): 53 s (108 k-points, 6 steps) and 3.2 min (36 k-points, 26 steps) on 16 vCPUs (Intel Xeon).", "Our DFT code, r²SCAN+rVV10 single point with band energies, 3 runs (12 atoms, 36 k-points): from 9 s (bands at 30 k-points) to 23 s (bands at 68 k-points) on 16 vCPUs (Intel Xeon), summing to 52 s.", "Our DFT code, r²SCAN+rVV10 single point with band energies, 2 runs (12 atoms, 36 k-points): 32 s (bands at 10 k-points) and 43 s (bands at 20 k-points) on 4 vCPUs (Intel Xeon).", "Our DFT code, r²SCAN+rVV10+SOC single point with band energies, 2 runs (12 atoms, 16 k-points): 46 s (bands at 15 k-points) and 10 min (with a search for the band edges over many further k-points) on 16 vCPUs (AMD EPYC).", "Together these used 4.4 vCPU-hours."]}}